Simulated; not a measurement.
{"formula": "HfS2", "space_group": "P-3m1", "property": "core-level binding energy in X-ray photoemission", "of": {"line": "Hf 4f7/2"}, "method": {"name": "HSE06 without the valence electrons' spin–orbit coupling, with a core electron taken out of one atom in a supercell of 36 atoms, and the valence electrons relaxed (ΔSCF)", "program": "dft", "known_error": "In our tests without moments, this calculation in HSE06 put 15 measured lines of elements past Ti too low by 0.4 to 2.8 eV, so only differences between one element's crystals should be set against measurements."}, "notes": ["The hole leaves the supercell charged. The DFT code adds 0.31 eV for its periodic images, with the electrons' permittivity of 4.8 to 8.8 that it gives in r²SCAN.", "Counted from the valence band's top, an energy tells as much of that top as of the atom's charge, and a spectrum that is counted from the Fermi level would lie higher.", "The energies are the calculation's own, with no measured line to set their scale. In the supercell, the DFT code's search for a lower state of the electrons was off. Satellites, vibrations and surfaces are left out.", "The remaining notes are on the crystal's structure and ground state.", "The gap in r²SCAN+rVV10 is typically 20 to 30% too narrow, by our tests."], "caution": "The crystal's structure or ground state is in some doubt; see the notes after the results.", "values": {"binding_energy_from_the_valence_band_top_eV": 15.15, "counted_from": "the valence band's top"}, "structure": {"cell": {"a": 3.63, "c": 5.88}, "sites": [["Hf", "1a", 0, 0, 0], ["S", "2d", "1/3", "2/3", 0.2445]], "relaxed_in": "r²SCAN+rVV10", "starting_structure": "a calculated one from the Materials Project"}, "ground_state": {"method": "r²SCAN+rVV10", "program": "dft", "energy_above_hull_meV_per_atom": 0, "magnetic_order": "none"}, "notes_on_the_results": {"notes": ["The same calculation in plain r²SCAN gives 15.99 eV. Part of that difference is the core's own, and alike in all of the element's crystals.", "The remaining notes are on the crystal's structure and ground state.", "Only estimates put some other structures of this formula higher, so one may still be lower. They rest on stored DFT results in the DFT code's r²SCAN, shifted by a fit to the scale of the DFT code's r²SCAN+rVV10. Only the shift depends on structures that a learned potential relaxed."]}, "run_times": {"this_property": ["HSE06 single point (3 atoms, 144 k-points): 7 s on 16 vCPUs (AMD EPYC).", "r²SCAN DFPT permittivity and Born charges with their ground state (3 atoms, 320 k-points, 1,152-point k-mesh for the density and further k-points of its own for the field's response): 24 s on 4 vCPUs (AMD EPYC).", "pydefect, image-charge correction: 2 s on 4 vCPUs (AMD EPYC).", "HSE06 ΔSCF core-level binding energy from a ground state and a spin-polarised core-hole run (36 atoms, 12 k-points): 23 min on 32 vCPUs (AMD EPYC).", "r²SCAN+rVV10 single point (3 atoms, 144 k-points): 11 s on 4 vCPUs (AMD EPYC).", "r²SCAN single point (3 atoms, 144 k-points): 6 s on 4 vCPUs (AMD EPYC).", "r²SCAN ΔSCF core-level binding energy from a ground state and a spin-polarised core-hole run (36 atoms, 12 k-points): 41 s on 16 vCPUs (AMD EPYC).", "Together these used 12 vCPU-hours."]}}